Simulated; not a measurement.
{"formula": "K2Pb2USe6", "space_group": "C2/m", "property": "refractive index and optical absorption", "method": {"name": "r²SCAN+rVV10 by independent particles, moved to HSE06's gap, without excitons, local fields, phonons or spin–orbit coupling", "program": "dft", "known_error": "In our tests on 54 crystals with direct gaps over 1.2 eV, it missed the refractive index measured below the gap by 3% on average, while Abbe numbers were about a quarter too high, and absorption near the edge was often only half the measured."}, "notes": ["The onsets share the error of HSE06's gap. In our three tests on gaps that end in an empty f level, HSE06 without spin–orbit coupling lay 0 to 1.1 eV above the measured optical gap.", "Coordinates of k are in the reciprocal axes of the conventional cell.", "The remaining notes are on the crystal's structure and ground state.", "Without spin–orbit coupling, the gap in r²SCAN+rVV10 of a compound of Pb, Bi or Po can be far wider than the real one, as it is in PbTe and Bi₂Te₃.", "With spin–orbit coupling a gap in r²SCAN+rVV10 is usually too narrow, so it needn't be nearer the real one than the gap without."], "caution": "Some of these results are doubtful; see the notes after them.", "values": {"refractive_index_at_long_wavelengths": 2.61, "electronic_permittivity": 6.81, "refractive_index_at_589_nm": 3.14, "refractive_index_at_589_nm_by_polarisation": {"perpendicular to the ab plane": 2.53, "along a": 3.35, "along b": 3.45}, "birefringence_at_long_wavelengths": 0.419, "birefringence_at_589_nm": 0.919, "abbe_number": null, "onset_of_direct_absorption_at_1_per_μm_eV": 2.21, "onset_above_band_gap_eV": 0.5, "onset_of_direct_absorption_at_10_per_μm_eV": 2.35, "direct_absorption_at_589_nm_per_μm": 0.29, "efficiency_of_an_ideal_solar_cell_0.5_μm_thick_by_direct_absorption_percent": 14.9}, "structure": {"cell": {"a": 7.486, "b": 12.681, "c": 7.935, "beta": 109.35}, "sites": [["K", "4g", 0, 0.1787, 0], ["Pb", "4h", 0, 0.3319, 0.5], ["U", "2c", 0, 0, 0.5], ["Se", "4i", 0.2203, 0, 0.2929], ["Se", "8j", 0.2249, 0.1499, 0.7097]], "relaxed_in": "r²SCAN+rVV10", "starting_structure": "a calculated one from the Alexandria database"}, "ground_state": {"method": "r²SCAN+rVV10", "program": "dft", "energy_above_hull_meV_per_atom": 57, "magnetic_order": "none"}, "notes_on_the_results": {"notes": ["Every transition is moved up by 0.93 eV, which makes the least direct gap 1.78 eV, as in HSE06. The band gap in HSE06 is 1.71 eV, and without phonons nothing is absorbed between the two.", "The transition across r²SCAN+rVV10's least direct gap, at the zone-boundary point k = (0.5, 0.5, 0), is forbidden or nearly so: its Kane energy 2|p|²/m is under 0.01 eV. The first transition at that point whose mean Kane energy is 1 eV or more lies 2.79 eV higher.", "Direct absorption that is under 1 per μm, but can still matter in a thick piece, begins at the least direct gap of 1.78 eV.", "Some polarisation reaches 1 per μm at 2.18 eV, and at 2.33 eV all of them do, a spread of 0.15 eV. The first polarisation lies along b and the last perpendicular to the ab plane, 90° apart.", "Up to 9 eV, the mean ε₂, smoothed by 0.1 eV, has peaks of 6.4 at 2.9 eV, 15 at 5.1 eV and 3.7 at 8.2 eV.", "Light of 589 nm lies above the direct gap, so the index there is the real part of a complex one, which we haven't tested and which can change fast with the wavelength. The mean index rises by 0.0340 from 656 to 486 nm, for an Abbe number of 62.9, which doesn't count, since the crystal absorbs at or near those wavelengths.", "Sunlight (AM1.5G) offers 22.2 mA/cm² above the band gap of 1.71 eV, of which a film 500 nm thick on a mirror, with no reflection at its front, absorbs 11.6 by direct transitions. With only the radiative loss of a perfect absorber with that gap, a film's efficiency would be 14.9%. That is as uncertain as the absorption near the edge.", "The shift exceeds the gap that it corrects, so the strength of the absorption near the edge is uncertain. With an empty 5f shell, the real absorption can begin far under HSE06's gap. UO₃'s begins about 1 eV under it (Wei et al., Chem. Sci. 16, 6744, 2025), and uranyl salts absorb from 2.5 eV (Skrodzki et al., Sci. Rep. 8, 11629, 2018), though our HSE06 gives UO₂F₂ a gap of 5.0 eV. If p, d or f levels of Pb and uranium form a band edge, spin–orbit coupling mixes them, which can brighten a weak or forbidden transition, though not one that parity forbids, and can shrink the spread between polarisations. r²SCAN+rVV10 misplaces the f levels of uranium, so the transitions from or to them are unreliable.", "Spin–orbit coupling, which is left out, narrows the least direct gap by 0.26 eV, and may move the onsets by as much. The absorption at 589 nm could then be much stronger."]}, "run_times": {"this_property": ["HSE06 single point with band energies (11 atoms, 45 k-points, bands at 7 k-points): 6.5 min on 16 vCPUs (AMD EPYC).", "r²SCAN+rVV10 single point with independent-particle optics (11 atoms, 100 k-points, 152 bands, k·p interpolation between the k-points): 23 s on 16 vCPUs (AMD EPYC).", "r²SCAN+rVV10 single point with independent-particle optics (11 atoms, 100 k-points, 1 k-point for the optics, 31 empty bands): 31 s on 16 vCPUs (Intel Xeon).", "Together these used 2.0 vCPU-hours."]}}